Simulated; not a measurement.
{"formula": "CuZrNS", "space_group": "R-3m", "property": "Bader charges", "method": {"name": "r²SCAN, with Bader's analysis of the density", "program": "our DFT code", "known_error": "In our tests on over 100 crystals, our DFT code's and VASP's mean charges of an element differed by 0.01 e in the median, and by about 0.3 e at most, in perchlorates, where our DFT code's match a calculation with all the electrons."}, "notes": ["A Bader charge is not an oxidation state: in a salt it's usually smaller, and in an alloy it also counts how the atoms share the space.", "Our own script averages the atoms' charges, and gives any maximum of the density on a bond between two like atoms of a non-metal or metalloid to those atoms.", "The remaining notes are on the crystal's structure and ground state.", "r²SCAN puts Cu's and Ag's filled d levels too high, so such a compound's gap is typically 0.6 to 1.1 eV too narrow, and can close."], "values": {"mean_charges_e": {"Cu": 0.5, "Zr": 2.32, "N": -1.69, "S": -1.13}, "mean_basin_volumes_Å3": {"Cu": 11.7, "Zr": 11.5, "N": 13.5, "S": 20.2}}, "structure": {"cell": {"a": 3.666, "c": 29.365}, "sites": [["Cu", "6c", 0, 0, 0.1913], ["Zr", "6c", 0, 0, 0.3773], ["N", "6c", 0, 0, 0.304], ["S", "6c", 0, 0, 0.1091]], "relaxed_in": "r²SCAN", "starting_structure": "a calculated one from the Alexandria database"}, "ground_state": {"method": "r²SCAN", "program": "our DFT code", "energy_above_hull_meV_per_atom": 43, "magnetic_order": "none"}, "run_times": {"this_property": ["Our DFT code, r²SCAN single point with Bader charges (8 atoms, 432 k-points): 12 s on 4 vCPUs (AMD EPYC)."]}}